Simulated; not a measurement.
{"formula": "CaZr2IrO8", "space_group": "Cmmm", "property": "Bader charges", "method": {"name": "r²SCAN, with Bader's analysis of the density", "program": "our DFT code", "known_error": "In our tests on over 100 crystals, our DFT code's and VASP's mean charges of an element differed by 0.01 e in the median, and by about 0.3 e at most, in perchlorates, where our DFT code's match a calculation with all the electrons."}, "notes": ["Sites are numbered by element in the order of the structure's list, and are given only where an element's atoms differ by 0.05 e or more.", "A Bader charge is not an oxidation state: in a salt it's usually smaller, and in an alloy it also counts how the atoms share the space.", "Our own script averages the atoms' charges, and gives any maximum of the density on a bond between two like atoms of a non-metal or metalloid to those atoms.", "The values leave out spin–orbit coupling.", "The remaining notes are on the crystal's structure and ground state.", "The magnetic orders were compared without spin–orbit coupling, which is strong on Ir, and can change which is lowest.", "r²SCAN can choose the wrong magnetic order, or give one to a crystal that really has none."], "caution": "The crystal's structure or ground state is in some doubt; see the notes after the results.", "values": {"mean_charges_e": {"Ca": 1.61, "Zr": 2.67, "Ir": 2.36, "O": -1.16}, "charges_of_unlike_sites_e": {"O1": -1.32, "O2": -1.14, "O3": -1.1}, "mean_basin_volumes_Å3": {"Ca": 11.2, "Zr": 10.5, "Ir": 10.6, "O": 13.8}}, "structure": {"cell": {"a": 6.794, "b": 6.878, "c": 6.548}, "sites": [["Ca", "2a", 0, 0, 0], ["Zr", "4l", 0, 0.5, 0.2457], ["Ir", "2d", 0, 0, 0.5], ["O", "4i", 0, 0.3191, 0], ["O", "4j", 0, 0.2862, 0.5], ["O", "8o", 0.1967, 0, 0.2919]], "relaxed_in": "r²SCAN", "starting_structure": "a calculated one from the Alexandria database"}, "ground_state": {"method": "r²SCAN", "program": "our DFT code", "energy_above_hull_meV_per_atom": 94, "magnetic_order": "antiferromagnetic"}, "notes_on_the_results": {"notes": ["The remaining notes are on the crystal's structure and ground state.", "Without a U, the gap in r²SCAN of a compound with moments on an open d shell can be several times too narrow."]}, "run_times": {"this_property": ["Our DFT code, r²SCAN single point with Bader charges (24 atoms, 128 k-points, spin-polarised): 29 s on 16 vCPUs (AMD EPYC)."]}}